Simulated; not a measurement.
{"series": "Core levels after a step on amorphous SiO₂ with 4.1 OH per nm²: first MCl₄ binds at O–H and loses Cl as HCl; and in this step the grafted group loses Cl as HCl to another O–H", "what_changes": "the central atom M", "about": "These values are gathered from the members' own records, and the series may have further members that aren't given here. A pair of members is compared in the methods that have both. The methods disagree on it if two put it in opposite orders, each by more than any stated margin, and it's otherwise too close to tell if one is within that margin. Signs are counted likewise. A percentage is null where the mean size is within the margin. Agreement between methods doesn't show that they're right.", "quantities": [{"quantity": "Cl 2p3/2 binding energy from the clean face's vacuum level, in eV", "methods_and_checks": ["Plane-wave PAW DFT in VASP 6.6.1, as the difference of total energies with and without a core hole, corrected on a surface for the hole's periodic images. Each functional takes the same structure, which r²SCAN+rVV10 in our DFT code relaxed, mostly from a learned potential's proposal. Each element's binding energies are tied to one measured line, so the functionals' agreement on their size shows little, and it's their changes between members that test them. The runs have a frozen core, and on our test molecules r²SCAN's 2p shifts of Al, Si, P and S were on average 6 to 7% larger than all-electron PySCF's, by up to 0.6 eV, and some metals' were off by as large a share or more. A small shift whose initial- and final-state parts nearly cancel can be off by a larger one. A member with unlike atoms of an element gives the sort that its note names. Unless the quantity names an element, that atom can be of another element from one member to the next, as the one that binds comes first. Outside metals each face has its own zero, its vacuum level, so a change of binding energy between faces includes that of their potentials, and spectra wouldn't show it as it stands. Members can differ in their site and coverage, and their own records have the known errors."], "members": [{"member": "Ge", "note": "2p3/2 of Cl in Cl2Ge, bonded to Ge; its sort is unchecked against measurements", "r²SCAN": 205.84, "HSE06": 205.88, "PBEsol": 205.78}, {"member": "Hf", "note": "2p3/2 of Cl in Cl2Hf, bonded to Hf; its sort is unchecked against measurements", "r²SCAN": 205.36, "HSE06": 205.4, "PBEsol": 205.34}, {"member": "Si", "note": "2p3/2 of Cl in Cl2Si, bonded to Si; its sort is unchecked against measurements", "r²SCAN": 206.16, "HSE06": 206.16, "PBEsol": 206.1}, {"member": "Sn", "note": "2p3/2 of Cl in Cl2Sn, bonded to Sn; its sort is unchecked against measurements", "r²SCAN": 205.65, "HSE06": 205.69, "PBEsol": 205.59}, {"member": "Zr", "note": "2p3/2 of Cl in Cl2Zr, bonded to Zr; its sort is unchecked against measurements", "r²SCAN": 205.19, "HSE06": 205.24, "PBEsol": 205.17}], "agreement": {"margin": 0.1, "all methods": {"on_each_member's_sign": {"agree": 5, "disagree": 0}, "on_each_pair's_order": {"agree": 10, "disagree": 0}}, "HSE06 against r²SCAN": {"on_each_member's_sign": {"agree": 5, "disagree": 0}, "on_each_pair's_order": {"agree": 10, "disagree": 0}, "mean_difference": 0.034, "mean_absolute_difference_as_percent_of_the_mean_size": 0.0, "mean_absolute_difference_in_changes_between_members_as_percent_of_their_mean_size": 4.1}, "PBEsol against r²SCAN": {"on_each_member's_sign": {"agree": 5, "disagree": 0}, "on_each_pair's_order": {"agree": 10, "disagree": 0}, "mean_difference": -0.044, "mean_absolute_difference_as_percent_of_the_mean_size": 0.0, "mean_absolute_difference_in_changes_between_members_as_percent_of_their_mean_size": 5.0}}}, {"quantity": "shift from the substrate's own line, of a surface atom that the species has changed, in eV", "methods_and_checks": ["Plane-wave PAW DFT in VASP 6.6.1, as the difference of total energies with and without a core hole, corrected on a surface for the hole's periodic images. Each functional takes the same structure, which r²SCAN+rVV10 in our DFT code relaxed, mostly from a learned potential's proposal. Each element's binding energies are tied to one measured line, so the functionals' agreement on their size shows little, and it's their changes between members that test them. The runs have a frozen core, and on our test molecules r²SCAN's 2p shifts of Al, Si, P and S were on average 6 to 7% larger than all-electron PySCF's, by up to 0.6 eV, and some metals' were off by as large a share or more. A small shift whose initial- and final-state parts nearly cancel can be off by a larger one. A member with unlike atoms of an element gives the sort that its note names. Unless the quantity names an element, that atom can be of another element from one member to the next, as the one that binds comes first. Outside metals each face has its own zero, its vacuum level, so a change of binding energy between faces includes that of their potentials, and spectra wouldn't show it as it stands. Members can differ in their site and coverage, and their own records have the known errors."], "members": [{"member": "Ge", "note": "1s of surface O bonded to Si, and to Ge of the species; its sort is unchecked against measurements", "r²SCAN": -0.12, "HSE06": -0.07, "PBEsol": -0.06}, {"member": "Hf", "note": "1s of surface O bonded to Si, and to Hf of the species; its sort is unchecked against measurements", "r²SCAN": -0.62, "HSE06": -0.59, "PBEsol": -0.55}, {"member": "Si", "note": "1s of surface O bonded to Si, and to Si of the species; its sort is unchecked against measurements", "r²SCAN": 0.34, "HSE06": 0.37, "PBEsol": 0.36}, {"member": "Sn", "note": "1s of surface O bonded to Si, and to Sn of the species; its sort is unchecked against measurements", "r²SCAN": -0.6, "HSE06": -0.56, "PBEsol": -0.52}, {"member": "Zr", "note": "1s of surface O bonded to Si, and to Zr of the species; its sort is unchecked against measurements", "r²SCAN": -0.69, "HSE06": -0.65, "PBEsol": -0.62}], "agreement": {"margin": 0.1, "all methods": {"on_each_member's_sign": {"agree": 4, "disagree": 0, "too_close_to_tell": 1}, "on_each_pair's_order": {"agree": 7, "disagree": 0, "too_close_to_tell": 3}}, "HSE06 against r²SCAN": {"on_each_member's_sign": {"agree": 4, "disagree": 0, "too_close_to_tell": 1}, "on_each_pair's_order": {"agree": 7, "disagree": 0, "too_close_to_tell": 3}, "mean_difference": 0.038, "mean_absolute_difference_as_percent_of_the_mean_size": 8.0, "mean_absolute_difference_in_changes_between_members_as_percent_of_their_mean_size": 2.0}, "PBEsol against r²SCAN": {"on_each_member's_sign": {"agree": 4, "disagree": 0, "too_close_to_tell": 1}, "on_each_pair's_order": {"agree": 7, "disagree": 0, "too_close_to_tell": 3}, "mean_difference": 0.06, "mean_absolute_difference_as_percent_of_the_mean_size": 12.7, "mean_absolute_difference_in_changes_between_members_as_percent_of_their_mean_size": 5.1}}}]}